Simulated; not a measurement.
{"formula": "NaY2TaO6", "space_group": "R3", "property": "Bader charges", "method": {"name": "r²SCAN, with Bader's analysis of the density", "program": "our DFT code", "known_error": "In our tests on over 100 crystals, our DFT code's and VASP's mean charges of an element differed by 0.01 e in the median, and by about 0.3 e at most, in perchlorates, where our DFT code's match a calculation with all the electrons."}, "notes": ["A Bader charge is not an oxidation state: in a salt it's usually smaller, and in an alloy it also counts how the atoms share the space.", "Our own script averages the atoms' charges, and gives any maximum of the density on a bond between two like atoms of a non-metal or metalloid to those atoms.", "The values leave out spin–orbit coupling.", "The remaining notes are on the crystal's structure and ground state.", "In a wide-gap oxide of Ti, V, Nb, Ta, Mo or W, the gap in r²SCAN is typically 0 to 15% below the measured edge of absorption, by our tests."], "values": {"mean_charges_e": {"Na": 0.87, "Y": 2.25, "Ta": 2.97, "O": -1.39}, "mean_basin_volumes_Å3": {"Na": 8.1, "Y": 12.9, "Ta": 9.2, "O": 15.4}}, "structure": {"cell": {"a": 5.63, "c": 14.845}, "sites": [["Na", "3a", 0, 0, 0], ["Y", "3a", 0, 0, 0.2209], ["Y", "3a", 0, 0, 0.724], ["Ta", "3a", 0, 0, 0.5163], ["O", "9b", 0.0427, 0.3465, 0.1204], ["O", "9b", 0.0685, 0.6786, 0.2749]], "relaxed_in": "r²SCAN", "starting_structure": "a calculated one from the Alexandria database"}, "ground_state": {"method": "r²SCAN", "program": "our DFT code", "energy_above_hull_meV_per_atom": 46, "magnetic_order": "none"}, "notes_on_the_results": {"notes": ["The remaining notes are on the crystal's structure and ground state.", "Another structure of this formula, one built by analogy with a form of NaLa₂TaO₆, in space group P2_1/c, lies 14 meV per atom below the crystal."]}, "run_times": {"this_property": ["Our DFT code, r²SCAN single point with Bader charges (10 atoms, 7×7×7 k-mesh): 29 s on 4 vCPUs (Intel Xeon)."]}}